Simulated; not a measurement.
{"material": "amorphous Zn₂₈Ga₂₇In₂₃Sn₂₂ oxide", "nominal_atomic_percent": {"Ga": 10.93, "In": 9.31, "O": 59.51, "Sn": 8.91, "Zn": 11.34}, "how_its_cells_were_made": "The learned potential PET-MAD-S 1.6 cooled 6 melts of about 99 atoms (starting temperature 3400 to 3800 K) at 76 to 240 K/ps, with its pressure corrected to DFT's, to 45% of their starting temperature, and then to 300 K in a few ps. VASP, in r²SCAN+rVV10 without spin, then relaxed each glass's atoms and volume at 0 K. Springs kept the hot anions from pairing. So fast a quench leaves more disorder than a real glass has, and the composition may really crystallise or unmix.", "cell": "Number 6 of 6. One cell's values scatter about the glass's.", "atoms_in_the_cell": {"Ga": 11, "In": 9, "O": 59, "Sn": 9, "Zn": 11}, "structure": {"method": "A learned potential's quench, last relaxed in r²SCAN+rVV10 by our DFT code.", "cubic_cell_side_angstrom": 10.848, "positions_angstrom": {"Ga": [[1.75, 9.2, 3.93], [7.55, 8.14, 0.4], [2.73, 6.46, 0.41], [9.23, 4.61, 5.05], [3.42, 0.68, 9.02], [4.62, 8.11, 2.23], [5.56, 0.44, 2.94], [3.12, 1.24, 4.46], [3.78, 1.69, 0.97], [0.63, 4.6, 7.56], [0.31, 7.66, 9.25]], "In": [[8.96, 10.76, 5.45], [8.74, 5.64, 2.26], [2.17, 9.79, 0.45], [7.93, 8.36, 7.51], [6.1, 10.6, 10.2], [6.44, 2.37, 5.39], [4.72, 7.8, 5.28], [5.54, 2.75, 8.83], [10.15, 9.2, 2.06]], "O": [[8.53, 7.71, 1.88], [1.23, 6.35, 10.2], [1.81, 0.31, 8.23], [10.65, 2.73, 0.44], [9.82, 1.55, 4.59], [4.65, 6.12, 6.47], [7.75, 6.31, 7.47], [8.07, 2.69, 1.11], [5.6, 1.04, 1.05], [1.24, 10.13, 2.41], [7.3, 6.69, 10.11], [6.07, 4.16, 10.22], [9.09, 6.32, 4.38], [6.57, 8.81, 5.7], [8.79, 3.79, 8.88], [5.09, 3.74, 4.49], [4.28, 3.38, 1.8], [7.07, 1.47, 3.51], [1.55, 2.27, 3.31], [1.18, 8.36, 5.57], [2.0, 1.06, 0.4], [3.07, 5.18, 3.99], [7.32, 0.74, 6.4], [10.52, 6.05, 8.19], [5.28, 3.61, 7.01], [2.63, 2.62, 5.66], [9.02, 9.34, 3.91], [1.85, 8.21, 8.34], [9.56, 5.47, 0.25], [5.73, 7.95, 0.7], [3.95, 9.22, 6.68], [3.83, 2.24, 9.96], [4.23, 6.04, 1.56], [4.95, 0.73, 5.01], [1.7, 5.08, 1.47], [7.06, 1.53, 9.53], [9.76, 0.5, 1.79], [2.3, 5.21, 7.1], [9.32, 8.06, 9.21], [9.59, 9.18, 6.59], [5.79, 9.47, 2.91], [9.95, 0.89, 9.32], [4.8, 0.94, 7.86], [5.72, 6.92, 3.62], [2.97, 8.1, 1.2], [10.73, 4.04, 5.98], [2.01, 10.74, 5.12], [6.45, 9.53, 8.36], [3.72, 0.8, 2.73], [7.64, 4.03, 5.64], [0.26, 9.06, 10.78], [0.98, 3.59, 9.07], [7.91, 9.87, 0.09], [0.49, 7.72, 3.19], [9.4, 3.89, 3.26], [3.97, 10.21, 10.19], [6.71, 5.05, 1.82], [3.33, 8.17, 3.75], [3.93, 6.25, 9.79]], "Sn": [[3.64, 4.33, 5.9], [5.09, 5.04, 3.04], [1.97, 9.63, 6.89], [0.46, 4.54, 10.81], [5.6, 5.96, 0.01], [8.76, 5.74, 9.13], [8.82, 2.29, 10.16], [8.88, 1.97, 2.79], [5.65, 10.43, 6.68]], "Zn": [[3.15, 6.66, 8.08], [0.65, 2.56, 5.0], [10.14, 7.88, 4.98], [6.46, 5.21, 6.66], [0.86, 1.68, 9.63], [7.31, 8.44, 3.68], [6.2, 3.02, 1.0], [2.48, 3.75, 2.63], [1.91, 6.54, 3.33], [0.74, 1.2, 1.93], [9.57, 9.98, 9.89]]}}, "density": {"method": "The volume that VASP's r²SCAN+rVV10 gave after the learned potential's quench.", "known_error": "It was 4% from the measured density (root mean square) in 45 oxide glasses and dense films.", "g_per_cm3": 5.9}, "thermal_conductivity": {"method": "Calculated by the harmonic theory of Allen and Feldman, in r²SCAN+rVV10 without spin, by our plane-wave PAW DFT code. That relaxed the cell's atoms again at its volume, to 0.003 eV/Å, and found its force constants by perturbation theory, at 500 eV and Γ. They were interpolated to 4×4×4 wavevectors, with the long-ranged forces of the Born charges. A mode's diffusivity sums its couplings to the others by the heat flux, and we gave that sum's delta function a Gaussian's standard deviation of 1 meV, which is four spacings of the lower half of the modes. The modes have Bose–Einstein statistics, and the structure is frozen at every temperature. Anharmonicity, the long free paths of sound waves, any electrons' heat and a film's interfaces are left out.", "known_error": "It usually reads low, and it failed its check on films. For about 55 bulk oxide glasses at room temperature, it gave a median 0.8 of the measured value, and 0.65 to 1.1 for eight in ten. About a quarter of those were measured as diffusivities, which we multiplied by our own heat capacities. For 19 oxide and nitride films the median was 0.8 too, but that range was 0.5 to 1.6, and it predicted the changes between one laboratory's films no better than assuming none. In–Zn and In–Ga–Zn oxides read 0.45 to 0.75, and no oxide of Hf or Zr could be checked. Other temperatures are nearly unchecked, and the cold values can be much lower still, as Si₃N₄'s was at 100 K.", "at_300_k_w_per_m_k": 0.743, "along_x_y_and_z_at_300_k_w_per_m_k": [0.807, 0.731, 0.691], "by_temperature_w_per_m_k": {"100 K": 0.423, "150 K": 0.554, "200 K": 0.641, "250 K": 0.701, "300 K": 0.743, "400 K": 0.795, "500 K": 0.823, "600 K": 0.839}}, "dielectric_response": {"method": "Perturbation theory in r²SCAN+rVV10 by our DFT code, on a shifted 2×2×2 mesh, with the ions' part from the harmonic modes at Γ. One soft mode can dominate that part in a cell.", "known_error": "These weren't themselves checked against measurements. In 356 oxide cells both constants were a median 2% above those of a method in VASP, whose static constant erred by about 25% against measured oxides. That one was 1.6 to 1.8 times too high for five of nine films with much La or Zr, and only 0.4 to 0.6 of the four highest measured constants, those of Nb₂O₅, SrTa₂O₆, LaLuO₃ and a bismuth borate.", "electronic_dielectric_constant": 3.99, "static_dielectric_constant": 12.6, "mean_born_charges_e": {"Ga": 2.94, "In": 3.22, "O": -2.04, "Sn": 3.88, "Zn": 2.17}}, "notes_on_the_results": {"remarks": ["1 of the 6 melts showed Bragg peaks at first, and ended amorphous only when cooled again, faster."]}, "run_times": ["r²SCAN+rVV10 relaxation, perturbation theory with a field and Allen–Feldman sums in our DFT code (99 atoms): 631 s on 16 vCPUs (AMD EPYC)."]}